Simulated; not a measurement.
{"formula": "Tl2PtS2", "space_group": "Pbam", "property": "relaxed structure and formation energy", "method": {"name": "r²SCAN", "program": "our DFT code", "known_error": "On compounds other than oxides and halides in our tests, it missed measured formation enthalpies by 0.06 eV per atom and volumes by 1.6% on average. Its competing phases and elements may have used any of our builds. Put on one zero, their energies agreed within 0.13 meV per atom in nine of ten, but about one magnetic run in fifty ended in another state."}, "notes": ["A learned potential took the relaxation's first steps, and DFT finished it. No distortion of lower symmetry was looked for, except any that an order of spins or orbitals brings, so the crystal may be unstable against one.", "The hull is built from a list of measured and predicted phases of these elements, in the same method. Most of those were relaxed by a learned potential and then loosely by DFT, which in a few left the potential's cell as it was.", "In our tests the cohesive energies of 22 transition metals missed by 0.4 eV per atom on average, and a compound carries its elements' errors in proportion.", "Without spin–orbit coupling, which lowers free atoms of Tl, Pb, Bi and Po, the cohesive energy is too high.", "The formation energy is relative to hcp Tl, fcc Pt and orthorhombic S₈.", "Our list of phases has no other structure of this formula, so none was compared.", "With spin–orbit coupling a gap in r²SCAN is usually too narrow, so it needn't be nearer the real one than the gap without."], "caution": "Some of these results are doubtful; see the notes after them.", "structure": {"cell": {"a": 6.107, "b": 11.181, "c": 3.562}, "sites": [["Tl", "4g", 0.0982, 0.344, 0], ["Pt", "2a", 0, 0, 0], ["S", "4h", 0.1652, 0.1062, 0.5]], "relaxed_in": "r²SCAN", "before_relaxation": {"source": "a calculated one from the Alexandria database", "space_group": "Pbam", "cell": {"a": 6.25, "b": 11.104, "c": 3.586}, "sites": [["Tl", "4g", 0.0971, 0.3438, 0], ["Pt", "2a", 0, 0, 0], ["S", "4h", 0.1678, 0.1041, 0.5]]}}, "values": {"formation_energy_eV_per_atom": -0.464, "energy_above_hull_meV_per_atom": 29, "cohesive_energy_eV_per_atom": 3.62, "band_gap_eV": 0.12, "gap_is_direct": false, "least_direct_gap_eV": 0.86, "density_g_per_cm3": 9.12, "volume_Å3_per_atom": 24.33, "magnetic_order": "none", "formation_energy_with_spin_orbit_eV_per_atom": -0.407, "band_gap_with_spin_orbit_eV": 0.0, "states_at_fermi_level_with_spin_orbit_per_eV_per_atom": 0.016, "dimensions_of_bonding": 3, "is_polar": false, "nearest_neighbours_Å": {"Pt–S": 2.37, "Tl–Pt": 3.01}, "neighbours": {"Tl": "1 Pt at 3.01 Å, 4 S (2 at 3.23 and 2 at 3.24 Å) and 5 Tl (2 at 3.56, 1 at 3.69 and 2 at 3.71 Å) [2 more S at 3.72 Å]", "Pt": "4 S at 2.37 Å and 2 Tl at 3.01 Å [PtS₄ square, angles 82 to 98°]", "S": "2 Pt at 2.37 Å (98° apart) and 4 Tl (2 at 3.23 and 2 at 3.24 Å)"}, "shortest_distances_of_other_pairs_Å": {"Pt–Pt": 3.56}, "lowest_mixture_of_other_formulas": [{"formula": "Tl2Pt5S6", "space_group": "P2_1/c", "share_of_atoms": 0.52, "formation_energy_eV_per_atom": -0.545, "structure_is_from": "the Materials Project"}, {"formula": "Tl2S", "space_group": "P3", "share_of_atoms": 0.48, "formation_energy_eV_per_atom": -0.436, "structure_is_from": "the Materials Project"}], "energy_above_that_mixture_meV_per_atom": 29}, "notes_on_the_results": {"notes": ["The values with spin–orbit coupling rest on a further run, with no atom moved. All the others leave it out. In our tests on six compounds, our DFT code and VASP differed by 0.01 eV per atom on average in the coupling's effect on the formation energy. The states at the Fermi level that it has with the coupling are averaged over about 0.1 eV, and the mesh of k-points doesn't resolve so few.", "With a gap as narrow as this crystal's, r²SCAN can put the wrong valley lowest, as it does in Ge.", "Through its 4 S, Tl shares edges with 4 Tl and 2 Pt, and corners with 4 Tl (Tl–S–Tl 105°) and 4 Pt. Through its 4 S, Pt shares edges with 4 Tl and 2 Pt, and corners with 8 Tl.", "No moments survive from a start with parallel spins.", "The band gap is indirect, from Γ to a point near k = (0.13, 0, 0.5). The least direct gap lies at a point near k = (0.07, 0, 0.5). Here k is in the reciprocal axes of the conventional cell.", "With spin–orbit coupling it has no gap, as the valence and conduction bands overlap by at least 0.02 eV.", "Without spin–orbit coupling, a narrow gap in r²SCAN of a compound of Sb, Te, Hg or Tl can be too wide as well as too narrow."]}, "run_times": {"relaxation_and_ground_state": ["The learned potential PET-MAD, first guess at the structure, which DFT may not use (10 atoms): 8 s on 4 vCPUs (AMD EPYC).", "Our DFT code, r²SCAN single point, 5 runs (10 atoms): from 7 s (60 k-points, light settings) to 16 s (192 k-points) on 4 vCPUs (Intel Xeon), summing to 53 s.", "Our DFT code, r²SCAN relaxation (10 atoms, 72 k-points, 7 steps): 23 s on 4 vCPUs (Intel Xeon).", "Our DFT code, r²SCAN relaxation (10 atoms, 162 k-points, 2 steps): 4 s on 16 vCPUs (AMD EPYC).", "Our DFT code, r²SCAN single point with band energies (10 atoms, 135 k-points, bands at 116 k-points): 8 s on 16 vCPUs (Intel Xeon).", "Our DFT code, r²SCAN single point with band energies, 3 runs (10 atoms, 135 k-points): from 9 s to 19 s (both of those: bands at 6 k-points) on 4 vCPUs (Intel Xeon), summing to 38 s.", "Our DFT code, r²SCAN+SOC single point with band energies (10 atoms, 60 k-points, bands at 14 k-points): 5 s on 16 vCPUs (AMD EPYC).", "Our DFT code, r²SCAN+SOC single point with density of states (10 atoms, 72 k-points, 576-point k-mesh for the density of states): 45 s on 16 vCPUs (AMD EPYC).", "Together these used 25 vCPU-minutes."]}}